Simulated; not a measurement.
{"formula": "LaYSe2", "space_group": "R-3m", "property": "relaxed structure and formation energy", "method": {"name": "r²SCAN+rVV10", "program": "dft", "known_error": "On compounds with a large volume per atom in our tests, it missed measured formation enthalpies by 0.06 eV per atom and volumes by 1.7% on average. Its competing phases and elements may have used one too. Put on one zero, their energies agreed within 0.13 meV per atom in nine of ten, but about one magnetic run in fifty ended in another state."}, "notes": ["A learned potential took the relaxation's first steps, and DFT finished it. No distortion of lower symmetry was looked for, except any that an order of spins or orbitals brings, so the crystal may be unstable against one.", "The hull is built from a list of measured and predicted phases of these elements, in the same method. Most of those were relaxed by a learned potential and then loosely by DFT, which in a few left the potential's cell as it was.", "In our tests the cohesive energies of 22 transition metals missed by 0.4 eV per atom on average, and a compound carries its elements' errors in proportion.", "The states at the Fermi level are averaged over about 0.1 eV.", "The formation energy is relative to double hcp La, hcp Y (ferromagnetic in r²SCAN+rVV10, unlike the real metal; the moments lower that metal by about 40 meV per Y atom) and trigonal Se.", "Our list of phases has no other structure of this formula, so none was compared."], "structure": {"cell": {"a": 4.137, "c": 20.859}, "sites": [["La", "3a", 0, 0, 0], ["Y", "3b", 0, 0, 0.5], ["Se", "6c", 0, 0, 0.2434]], "relaxed_in": "r²SCAN+rVV10", "before_relaxation": {"source": "a calculated one from the Alexandria database", "space_group": "R-3m", "cell": {"a": 4.178, "c": 20.765}, "sites": [["La", "3a", 0, 0, 0], ["Y", "3b", 0, 0, 0.5], ["Se", "6c", 0, 0, 0.244]]}}, "values": {"formation_energy_eV_per_atom": -2.164, "energy_above_hull_meV_per_atom": 0, "cohesive_energy_eV_per_atom": 5.66, "band_gap_eV": 0.0, "states_at_fermi_level_per_eV_per_atom": 0.52, "unenhanced_sommerfeld_coefficient_mJ_per_K2_per_mol_of_atoms": 1.22, "density_g_per_cm3": 6.22, "volume_Å3_per_atom": 25.77, "magnetic_order": "none", "dimensions_of_bonding": 3, "is_polar": false, "nearest_neighbours_Å": {"Y–Se": 2.87, "La–Se": 3.04}, "neighbours": {"La": "6 Se at 3.04 Å [LaSe₆ octahedron, angles 86 to 94°]", "Y": "6 Se at 2.87 Å [YSe₆ octahedron]", "Se": "3 Y at 2.87 Å and 3 La at 3.04 Å"}, "lowest_mixture_of_other_formulas": [{"formula": "La2YSe3", "space_group": "P-3m1", "share_of_atoms": 0.5, "formation_energy_eV_per_atom": -2.199, "structure_is_from": "OQMD"}, {"formula": "LaY2Se3", "space_group": "P-3m1", "share_of_atoms": 0.5, "formation_energy_eV_per_atom": -2.124, "structure_is_from": "OQMD"}], "energy_above_that_mixture_meV_per_atom": -3}, "notes_on_the_results": {"notes": ["Through its 6 Se, La shares edges with 6 La and 6 Y, and corners with 6 Y. Through its 6 Se, Y shares edges with 6 La and 6 Y, and corners with 6 La.", "The relaxed crystal is itself among the listed phases, one built by analogy with a form of LaErSe₂.", "No lower state came from starting with parallel or opposed spins."]}, "run_times": {"relaxation_and_ground_state": ["The learned potential PET-MAD, first guess at the structure, which DFT may not use (4 atoms): 11 s on 4 vCPUs (Intel Xeon).", "r²SCAN+rVV10 single point, 7 runs: from 6 s (4 atoms, 392 k-points, light settings) to 11 s (4 atoms, 338 k-points, spin-polarised, light settings) on 4 vCPUs (AMD EPYC), summing to 59 s.", "r²SCAN+rVV10 single point, 2 runs (8 atoms, 196 k-points, spin-polarised, light settings): 6 to 9 s each on 16 vCPUs (AMD EPYC).", "r²SCAN+rVV10 relaxation (4 atoms, 392 k-points, 6 steps): 12 s on 4 vCPUs (AMD EPYC).", "r²SCAN+rVV10 relaxation (4 atoms, 2,048 k-points, 5 steps): 12 s on 16 vCPUs (AMD EPYC).", "r²SCAN+rVV10 single point with band energies (4 atoms, 500 k-points, bands at 213 k-points): 15 s on 4 vCPUs (AMD EPYC).", "Together these used 14 vCPU-minutes."]}}